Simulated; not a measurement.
{"formula": "Cs2AuH5", "space_group": "I4mm", "property": "lattice thermal conductivity", "of": {"temperature_K": 600}, "method": {"name": "the phonons' Boltzmann equation with three-phonon, four-phonon and isotope scattering, and wave-like tunnelling between branches, on forces from r²SCAN", "program": "The DFT code, phono3py 4.13 and FourPhonon 1.3, with our own scripts for the force constants", "known_error": "In our tests near 300 K, some in PBEsol, crystals that were too anharmonic for this method or had imaginary modes came out at 0.3 to 4 times the measured value."}, "notes": ["The crystal is taken as perfectly ordered, and any mixing of its elements on one kind of site, as in a solid solution, would usually lower the conductivity, and greatly if their masses differ widely.", "Wavevectors q are in the reciprocal axes of the conventional cell.", "The values leave out spin–orbit coupling.", "The remaining notes are on the crystal's structure and ground state.", "The gap in r²SCAN is typically 20 to 30% too narrow, by our tests."], "caution": "Some of these results are doubtful; see the notes after them.", "values": {"conductivity_W_per_m_K": null}, "structure": {"cell": {"a": 6.28, "c": 9.416}, "sites": [["Cs", "4b", 0, 0.5, 0], ["Au", "2a", 0, 0, 0.2383], ["H", "2a", 0, 0, 0.0325], ["H", "8c", 0.1836, 0.1836, 0.2534]], "relaxed_in": "r²SCAN", "starting_structure": "a calculated one from the Alexandria database"}, "ground_state": {"method": "r²SCAN", "program": "dft", "energy_above_hull_meV_per_atom": 8, "magnetic_order": "none"}, "notes_on_the_results": {"notes": ["The conductivity isn't settled, since in displacements as large as thermal motion's at 600 K the cubic forces are 35.8% of the harmonic ones, and we trust force constants of the lattice at rest only up to 30%. The fitted force constants give no imaginary phonon.", "The calculation gives its phonons a mean width of 40.0% of their frequencies, counting none as over 100%, which is too wide for the method, whose limit is 8%. That width may be the method's error, since the crystal has stiff bonds, with phonons up to 2076 cm⁻¹, and where such bonds swing, as in a molecular ion, this method can overstate four-phonon scattering. Without four-phonon scattering, whose calculated rates are unsure once they are so high, the mean width would be 4.6%. The solution itself came to 1.48 W/(m K), as a mean over directions. That and the figures below may be far off, and count as no values. In our tests, crystals that were too anharmonic mostly came out at 0.4 to 0.9 times their measured conductivities, but CuI at 4 times. The force constants were fitted to the forces in 140 randomly displaced supercells, with Born charges found by perturbation theory with r²SCAN.", "By direction, the solution came to 1.90 W/(m K) in the plane of a and b, and 0.64 along c.", "The heat capacity is 1.40 MJ/(m³ K). In displacements as large as classical thermal motion's, the cubic forces are 36% of the harmonic ones. The strongest bonds set that figure, which says little of a loosely held atom. Over all the modes, most of which carry little heat, the phonons' widths are on average 40.0% of their frequencies, and would be 4.6% without four-phonon scattering. Four-phonon collisions make 27% of the scattering of those that carry the heat.", "Half of the heat is carried by phonons below 25 cm⁻¹, and nine tenths below 43, in a spectrum that reaches 2076 and whose widest gap runs from 1056 to 1753. Half is carried by free paths of over 6.8 nm, in modes that hold 2.2% of the heat capacity. Half is carried by phonons that are faster than 1.1 km/s, and half by those that live longer than 6.0 ps. These medians follow whichever modes still carry the heat, so more scattering can raise them. Those figures are of the mean over directions. In the worst one, half of the heat is carried by modes that hold 1.3% of the heat capacity, and the carriers' velocities have a median component that way of 0.97 km/s, and their lifetimes a median of 5.5 ps. In the best, those are 0.96%, 0.83 km/s and 6.3 ps.", "By frequency, in steps of 10 cm⁻¹ from zero, the shares of the heat are 12, 25, 30, 18, 8 and 3%, with 3% above 60. By branch, counted from the lowest at each wavevector, the first 6 carry 35, 26, 29, 3, 1 and 3%, and the other 18 together 3%.", "These are the 8 modes with the largest shares of the heat on this mesh of 1,134 wavevectors, each with its number of equivalent wavevectors, its frequency, speed and lifetime, and their joint share: branch 1 at q = (1/9, 0, 0), ×4, 7 cm⁻¹, 1.1 km/s, 89 ps, 4.1%; branch 3 at q = (1/9, 0, 0), ×4, 12 cm⁻¹, 2.0 km/s, 21 ps, 3.0%; branch 1 at q = (1/9, 0, 1/7), ×8, 8 cm⁻¹, 1.0 km/s, 42 ps, 2.5%; branch 3 at q = (1/9, 0, 1/7), ×8, 17 cm⁻¹, 2.1 km/s, 9.0 ps, 2.3%; branch 3 at q = (1/9, 1/9, 0), ×4, 17 cm⁻¹, 2.0 km/s, 18 ps, 2.2%; branch 2 at q = (1/9, 0, 1/7), ×8, 9 cm⁻¹, 1.1 km/s, 25 ps, 1.9%; branch 3 at q = (1/9, 1/9, 1/7), ×8, 20 cm⁻¹, 2.0 km/s, 8.3 ps, 1.8%; branch 3 at q = (0, 0, 1/7), ×2, 11 cm⁻¹, 2.2 km/s, 23 ps, 1.6%. The modes nearest Γ also stand for the longer waves that the mesh misses, so their shares, and those of the lowest frequencies, depend on the mesh. The four-phonon rates are sampled at random, so the lifetime and share of a mode that is scattered mostly that way can be far off.", "It would be 18% higher without four-phonon scattering, the same with one isotope of each element, and 1% lower by relaxation times, which treat every collision as resisting the flow. Tunnelling between modes gives 71% of it, or 1.1 W/(m K), which is left out of the shares of the heat above. Our own correction for the longest sound waves, which phono3py's mesh samples poorly, gives 3% of the conductivity. In grains of 100 nm, whose walls scatter every phonon, it is 1.42 W/(m K), or 96% as much. That includes 1.1 W/(m K) of tunnelling, which was calculated again with the walls' scattering added to the modes' widths. Of the heat in those grains, tunnelling aside, half is carried below 26 cm⁻¹ and nine tenths below 45, and the lowest three branches carry 89%. With tunnelling, the conductivity within such a grain is 1.84 W/(m K) along a, 1.84 along b and 0.59 along c. Tunnelling isn't calculated again for the mean values without four-phonon scattering and with one isotope of each element, but is held at 1.1 W/(m K).", "By the fitted force constants, the lowest optical mode at Γ is 49 cm⁻¹, moving the atoms mostly perpendicular to c, with 81% of its kinetic energy on Cs and 19% on Au; and the lowest mode of the waves that double the cell, at q = (1/2, 0, 1/2), is 23 cm⁻¹, with 50% of its kinetic energy on Cs and 49% on Au. Under 40 cm⁻¹ the fit can be off by tens of cm⁻¹, and can hide a weak instability. A mode can be low because its atoms are heavy, so these shares needn't show which atom is held most loosely.", "At 600 K its phonons are strongly damped. Heat then also shifts their frequencies, which is left out, and can change the value by a third or more. The widths and the four-phonon share may be too high, and the conductivity too low, since the crystal has stiff bonds, with phonons up to 2076 cm⁻¹, and where such bonds swing, as in a molecular ion, this method can overstate four-phonon scattering. Hydrogen's zero-point motion is large, and its effect on the force constants is left out. In our test, r²SCAN gave LiH 1.5 times its measured conductivity, and NaH 3 times a pressed pellet's.", "A separate calculation of its harmonic spectrum, by frozen waves, found no imaginary mode at its own wavevectors."]}, "run_times": {"this_property": ["Drawing of randomly displaced supercells: 1 s on 4 vCPUs (Intel Xeon).", "r²SCAN single point, 70 runs: from 6 s to 30 s (both of those: 32 atoms, 12 k-points) on 16 vCPUs (Intel Xeon), summing to 14 min.", "r²SCAN single point, 74 runs: from 13 s (24 atoms, 9 k-points) to 48 s (40 atoms, 6 k-points) on 4 vCPUs (Intel Xeon), summing to 32 min.", "r²SCAN DFPT permittivity and Born charges with their ground state (8 atoms, 75 k-points, further k-points of its own for the field's response): 25 s on 4 vCPUs (Intel Xeon).", "phono3py and FourPhonon, phonon Boltzmann transport with three-phonon scattering and randomly sampled four-phonon processes, after a fit of force constants to given forces (8 atoms, 1,134 three-phonon q-points): 2.2 min on 16 vCPUs (AMD EPYC).", "Together these used 6.6 vCPU-hours."]}}